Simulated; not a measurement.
{"formula": "Ti2CoNiIr2Al2", "space_group": "P-4m2", "property": "magnetic ground state among collinear orders", "method": {"name": "r²SCAN", "program": "dft", "known_error": "On metals of V to Ni other than oxides and halides in our tests, it told rightly whether a magnet has a net moment or is an antiferromagnet in 82 of 96, made strong magnets' net moments 14% too large on average, and gave moments to 13 of 22 that have no magnetic order. Its competing phases and elements may have used one too. Put on one zero, their energies agreed within 0.13 meV per atom in nine of ten, but about one magnetic run in fifty ended in another state."}, "notes": ["The moments are spins alone, and a site's is that within a sphere whose radius is about 0.4 of its atom's shortest bond.", "A label such as Ir2 counts that element's sites, in the structure's order.", "Plain r²SCAN's moments in the antiferromagnetic metals that we tested were about right where the measured ones are large, but 1 to 2 μB too high where those are about 2 μB or less. Plain r²SCAN also gives moments, small or large, to many metals that have no magnetic order."], "caution": "Some of these results are doubtful; see the notes after them.", "values": {"magnetic_order": "antiferromagnetic", "kind_of_order_is_decided_in_this_method": true, "net_moment_μB_per_formula_unit": 0.0, "site_moments_μB": {"Co": [1.5, -1.5], "Ir2": [0.07, -0.07]}, "list_of_orders": [{"order": "the ground state's order (spins opposed in all of the Co–Co pairs at 4.24 Å and none at 6.01 Å)", "energy_meV_per_magnetic_atom": -13.4}, {"order": "parallel spins", "energy_meV_per_magnetic_atom": 0}, {"order": "spins opposed in all of the Co–Co pairs at 4.24 Å and all at 6.01 Å", "energy_meV_per_magnetic_atom": 51}, {"order": "spins opposed in none of the Co–Co pairs at 4.24 Å and all at 6.01 Å", "energy_meV_per_magnetic_atom": 60}]}, "structure": {"cell": {"a": 4.24, "c": 6.002}, "sites": [["Ti", "2g", 0, 0.5, 0.2487], ["Co", "1a", 0, 0, 0], ["Ni", "1c", 0.5, 0.5, 0.5], ["Ir", "1b", 0.5, 0.5, 0], ["Ir", "1d", 0, 0, 0.5], ["Al", "2g", 0, 0.5, 0.7502]], "relaxed_in": "r²SCAN", "starting_structure": "a calculated one from the Open Quantum Materials Database"}, "ground_state": {"method": "r²SCAN", "program": "dft", "energy_above_hull_meV_per_atom": 0}, "notes_on_the_results": {"notes": ["By their coarse meshes of k-points, the list's energies can be several meV off.", "Spins are opposed in all of the Co–Co pairs at 4.24 Å and in none at 6.00 Å. The spins form alternating (110) layers, 3.0 Å apart.", "This is the lowest state found from seven collinear starts. The list's distances and energies, per Co, are from rougher runs with fewer k-points, on the structure relaxed from parallel spins. With the two compared states relaxed and with the full k-points, this state lies 10.3 meV per Co below parallel spins. The list leaves out further states, from +120 up.", "Its bands and formation energy have no values with spin–orbit coupling, since the further runs for that didn't find the crystal's magnetic state again.", "The sizes of their spin moments in μB with the coupling, and in brackets without it, are: Co 1.50 (1.50), Ni 0.00 (0.37), net 0.00 (0.63) per formula unit."]}}